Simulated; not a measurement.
{"formula": "NH4MnCl3", "space_group": "P2_1/c", "property": "relaxed structure and formation energy", "method": {"name": "r²SCAN+U+rVV10 (U = 1.7 eV on Mn)", "program": "dft", "known_error": "On molecular and organic crystals with hydrogen in our tests, none with a Hubbard U, it put 14 formation energies 0.1 eV per atom below their measured enthalpies, and made volumes 5% too small, on average. Its competing phases and elements may have used any of our builds. Put on one zero, their energies agreed within 0.13 meV per atom in nine of ten, but about one magnetic run in fifty ended in another state."}, "notes": ["A learned potential took the relaxation's first steps, and DFT finished it. No distortion of lower symmetry was looked for, except any that an order of spins or orbitals brings, so the crystal may be unstable against one.", "The hull is built from a list of measured and predicted phases of these elements, in the same method. Most of those were relaxed by a learned potential and then loosely by DFT, which in a few left the potential's cell as it was.", "The energies of the metals with a U, and of O₂, F₂ and Cl₂, each have a shift that is fitted to measured formation enthalpies.", "The formation energy leaves out zero-point energy, which matters with so much hydrogen, and in our tests those of compounds rich in N–H bonds lay 0.06 to 0.19 eV per atom below their measured enthalpies.", "A label such as H1 counts that element's sites, in the structure's order.", "The formation energy is relative to N₂ molecules, H₂ molecules, Mn's fitted energy and Cl₂'s fitted energy.", "Our list of phases has no other structure of this formula, so none was compared.", "In our tests on five chlorides and bromides, the gap in r²SCAN with a U was up to 1.5 eV too narrow.", "r²SCAN+U+rVV10 can choose the wrong magnetic order, or give one to a crystal that really has none."], "structure": {"cell": {"a": 7.011, "b": 6.209, "c": 14.034, "beta": 119.97}, "sites": [["N", "4e", 0.3331, 0.1934, 0.333], ["H", "4e", 0.1907, 0.2455, 0.2649], ["H", "4e", 0.3403, 0.2475, 0.4041], ["H", "4e", 0.3317, 0.4717, 0.8336], ["H", "4e", 0.4695, 0.2434, 0.3294], ["Mn", "2a", 0, 0, 0], ["Mn", "2c", 0, 0, 0.5], ["Cl", "4e", 0.1292, 0.7479, 0.9012], ["Cl", "4e", 0.1976, 0.749, 0.6633], ["Cl", "4e", 0.3268, 0.2519, 0.5644]], "relaxed_in": "r²SCAN+U+rVV10 (U = 1.7 eV on Mn)", "before_relaxation": {"source": "a calculated one from the Alexandria database", "space_group": "P2_1/c", "cell": {"a": 7.305, "b": 6.391, "c": 14.672, "beta": 119.74}, "sites": [["N", "4e", 0.3312, 0.1534, 0.3318], ["H", "4e", 0.2017, 0.2055, 0.2624], ["H", "4e", 0.3215, 0.2047, 0.3966], ["H", "4e", 0.33, 0.5078, 0.8313], ["H", "4e", 0.4714, 0.2041, 0.3366], ["Mn", "2a", 0, 0, 0], ["Mn", "2c", 0, 0, 0.5], ["Cl", "4e", 0.087, 0.7479, 0.8914], ["Cl", "4e", 0.2177, 0.7469, 0.6517], ["Cl", "4e", 0.3037, 0.2491, 0.5423]]}}, "values": {"formation_energy_eV_per_atom": -1.004, "energy_above_hull_meV_per_atom": 0, "band_gap_eV": 4.46, "gap_is_direct": false, "least_direct_gap_eV": 4.51, "density_g_per_cm3": 2.25, "volume_Å3_per_atom": 14.7, "magnetic_order": "ferrimagnetic", "kind_of_order_is_decided_in_this_method": true, "net_moment_μB_per_formula_unit": 0.0, "dimensions_of_bonding": 1, "is_polar": false, "nearest_neighbours_Å": {"N–H": 1.02, "H–Cl": 2.29, "Mn–Cl": 2.52}, "neighbours": {"N": "4 H (1 at 1.02 and 3 at 1.03 Å)", "H1, H2 and H4": "1 N at 1.03 Å, facing 1 Cl at 2.29 to 2.30 Å (N–H···Cl 161 to 163°)", "H3": "1 N at 1.02 Å, facing 1 Cl at 2.68 Å (N–H···Cl 131°)", "Mn1 and Mn2": "6 Cl at 2.52 to 2.54 Å [MnCl₆ octahedron, angles 86 to 94°]", "Cl1, Cl2 and Cl3": "1 H at 2.29 to 2.30 Å (bonded to another atom) and 2 Mn at 2.52 to 2.54 Å (Mn–Cl–Mn 76°)"}, "shortest_distances_of_other_pairs_Å": {"Mn–Mn": 3.1}, "lowest_mixture_of_other_formulas": [{"formula": "NH4Cl", "space_group": "P-43m", "share_of_atoms": 0.667, "formation_energy_eV_per_atom": -0.687, "structure_is_from": "the Materials Project"}, {"formula": "MnCl2", "space_group": "R-3m", "share_of_atoms": 0.333, "formation_energy_eV_per_atom": -1.635, "structure_is_from": "the Materials Project"}], "energy_above_that_mixture_meV_per_atom": 0}, "measured": ["Measured on NH4MnCl3 (cubic perovskite, Pm-3m): density 2.35 g/cm³ (298 K, pycnometry).", "Measured on NH4MnCl3 (cubic perovskite, Pm-3m): density 2.335 g/cm³ (298 K, X-ray density)."], "notes_on_the_results": {"notes": ["Through its 6 Cl, each Mn shares faces with 2 Mn. That count leaves out N.", "The strongest bonds, judged by their lengths, form chains and separate NH₄ groups, and the shortest contact between those is H–Cl at 2.29 Å. Between atoms other than H it is N–Cl at 3.28 Å.", "The relaxed crystal is itself among the listed phases, one from Alexandria.", "Its opposed Mn moments are equal, as in an antiferromagnet, and it counts as ferrimagnetic only because no symmetry relates their sites.", "Occupations of the d shells' natural orbitals, out of 1 for each spin, with U = 1.7 eV on Mn: Mn1, majority 1.00 × 3, 0.99 × 2 and minority 0.10 × 2, 0.03 × 3; Mn2, majority 1.00 × 3, 0.99 × 2 and minority 0.10 × 2, 0.03 × 2, 0.02.", "The band gap runs from the top of the valence bands at Γ in the spin of the negative moments to the bottom of the conduction bands at the zone-boundary point k = (0, 0.5, 0.5) in the other. The least direct gap within one spin lies at a point near k = (0, 0.33, 0). Here k is in the reciprocal axes of the conventional cell."]}, "run_times": {"relaxation_and_ground_state": ["The learned potential PET-OMat, first guess at the structure, which DFT may not use (36 atoms): 10 s on 4 vCPUs (Intel Xeon).", "r²SCAN+U+rVV10 single point, 23 runs (spin-polarised): from 6 s (36 atoms, 16 k-points, light settings) to 48 s (72 atoms, 12 k-points, light settings) on 16 vCPUs, summing to 5.8 min.", "r²SCAN+U+rVV10 relaxation, 4 runs (spin-polarised): from 23 s (36 atoms, 18 k-points, 8 steps) to 45 s (72 atoms, 40 k-points, 5 steps) on 16 vCPUs (Intel Xeon), summing to 2.4 min.", "r²SCAN+U+rVV10 single point with band energies, 2 runs (36 atoms, 80 k-points, spin-polarised): 34 s (bands at 26 k-points) and 39 s (bands at 52 k-points) on 16 vCPUs (Intel Xeon).", "Together these used 2.5 vCPU-hours."]}}